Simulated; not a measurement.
{"formula": "NdB6", "space_group": "Pm-3m", "property": "the elastic constants, and the bulk, shear and Young's moduli", "method": {"name": "small strains, starting from the crystal as relaxed in AM05", "program": "VASP 6.6.1", "run_in": "AM05", "as_run": ["VASP strained the relaxed crystal, in AM05."], "in_general": "The cell is strained slightly along each independent direction, its atoms are relaxed, and the elastic constants are read from the stresses, in the ground state's own method and magnetic order. The moduli are Hill's means for a dense polycrystal at 0 K. They say how a perfect crystal gives at first, and nothing of when it yields or breaks. Our DFT code, VASP or ABINIT gives the forces and stresses, and our own scripts fit the constants to them. Outside our DFT code they also relax the atoms, and they correct VASP's stress for its cutoff.", "caveats": ["Our PAW files hold the 4f electrons of Nd in the core, as those of a trivalent ion, so its 4f moments and levels are left out unless a method treats that shell by name."]}, "notes": ["VASP strained the relaxed crystal, in AM05."], "caution": "Some of these results are doubtful; see the notes after them.", "values": {"bulk_modulus_in_GPa": 180, "shear_modulus_in_GPa": 109, "Young's_modulus_in_GPa": 273}, "structure": {"cell": {"a": 4.108}, "sites": [["Nd", "1a", 0, 0, 0], ["B", "6f", 0.1996, 0.5, 0.5]], "relaxed_in": "AM05", "starting_structure": "a measured one from the Crystallography Open Database"}, "notes_on_the_results": {"notes": ["Elastic constants in GPa (atoms relaxed under strains of about 2%): C₁₁ = 480, C₁₂ = 30.4, C₄₄ = 64.5.", "A polycrystal, by Hill's mean: bulk modulus 180 GPa, shear modulus 109 GPa, Young's modulus 273 GPa, Poisson's ratio 0.25. The crystal is so anisotropic that the mean is only a rough guide, since Reuss's and Voigt's bounds put the shear modulus between 90.2 and 129 GPa."]}, "run_times": {"this_calculation": ["The learned potential PET-OMat, finite-difference Hessian to precondition DFT's relaxation, 2 runs (7 atoms): 12 s each on 4 vCPUs (AMD EPYC).", "VASP, AM05 relaxation in a fixed cell for the elastic constants, 2 runs (7 atoms, 17×17×17 k-mesh, 3 steps): 2.3 to 2.8 min each on 16 vCPUs (AMD EPYC).", "Together these used 84 vCPU-minutes."]}}